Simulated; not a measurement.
{"formula": "KSnVTe4", "space_group": "Pm", "property": "Bader charges", "method": {"name": "r²SCAN+rVV10, with Bader's analysis of the density", "program": "our DFT code", "known_error": "In our tests on over 100 crystals, our DFT code's and VASP's mean charges of an element differed by 0.01 e in the median, and by about 0.3 e at most, in perchlorates, where our DFT code's match a calculation with all the electrons."}, "notes": ["Sites are numbered by element in the order of the structure's list, and are given only where an element's atoms differ by 0.05 e or more.", "A Bader charge is not an oxidation state: in a salt it's usually smaller, and in an alloy it also counts how the atoms share the space.", "Our own script averages the atoms' charges, and gives any maximum of the density on a bond between two like atoms of a non-metal or metalloid to those atoms.", "The values leave out spin–orbit coupling.", "The remaining notes are on the crystal's structure and ground state.", "A non-collinear magnetic order, of which none was calculated, may be lower.", "r²SCAN+rVV10 can choose the wrong magnetic order, or give one to a crystal that really has none."], "caution": "The crystal's structure or ground state is in some doubt; see the notes after the results.", "structure": {"cell": {"a": 7.236, "b": 3.946, "c": 8.849, "beta": 107.95}, "sites": [["K", "1a", 0, 0, 0], ["Sn", "1b", 0.3326, 0.5, 0.4913], ["V", "1a", 0.8366, 0, 0.4915], ["Te", "1a", 0.2161, 0, 0.6908], ["Te", "1a", 0.4568, 0, 0.2943], ["Te", "1b", 0.7452, 0.5, 0.6789], ["Te", "1b", 0.9212, 0.5, 0.301]], "relaxed_in": "r²SCAN+rVV10", "starting_structure": "a calculated one, made by putting other elements into a structure from the Materials Project or the Crystallography Open Database and relaxing it with the learned potential PET-OMat"}, "values": {"mean_charges_e": {"K": 0.8, "Sn": 0.87, "V": 1.2, "Te": -0.72}, "charges_of_unlike_sites_e": {"Te1": -0.65, "Te2": -0.65, "Te3": -0.79, "Te4": -0.79}, "mean_basin_volumes_Å3": {"K": 23.2, "Sn": 20.6, "V": 12.2, "Te": 42.9}}, "ground_state": {"method": "r²SCAN+rVV10", "program": "our DFT code", "energy_above_hull_meV_per_atom": 80, "magnetic_order": "antiferromagnetic"}, "notes_on_the_results": {"notes": ["The basins leave out 5% of the cell, where the density is under 0.001 electrons per bohr³.", "The remaining notes are on the crystal's structure and ground state.", "Calculated moments can open a gap as narrow as this crystal's in one that is really a metal, as r²SCAN's do in TaSe₂, though a real gap may also be wider."]}, "run_times": {"this_property": ["Our DFT code, r²SCAN+rVV10 single point with Bader charges (14 atoms, 200 k-points, spin-polarised): 2.3 min on 16 vCPUs (Intel Xeon)."]}}